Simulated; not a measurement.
{"material": "amorphous Al₀.₆Zn₀.₄O₁.₃ on 4H-SiC", "family": "amorphous insulators on GaN and silicon carbide", "design": {"channel": "4H-SiC", "host": "Al", "guest": "Zn", "share": 0.4, "nitrogen": 0}, "what": "one periodic stack of amorphous Al₀.₆Zn₀.₄O₁.₃ and 4H-SiC(0001), with two interfaces", "formula": "Al32Zn21C120H24O81Si120", "method": "Quenched from the melt with the learned potential PET-MAD, and partly relaxed in r²SCAN with the channel's inner planes held. The barriers use this stack's line-up, HSE06 edges for the channel, and dielectric-dependent PBE0 edges for the vibrating glass. The channel is two mirrored halves, whose backs are capped with hydrogen and face each other across a gap.", "check_against_measurements": {"summary": "Barriers for holes were compared with 18 photoemission values from three groups, mostly of simple oxides on GaN. A change of insulator within one group's values was 0.63 eV off, against 1.03 eV for predicting no change, but among the metal oxides alone it was hardly better than predicting no change. Barriers for electrons failed the same check (1.6 eV off, no better than no change), and oxynitrides, the interface's own dipole and the other properties are unchecked.", "properties": {"barrier for holes": {"bar": "missed, with an error in a change of 0.63 eV, where 0.5 was allowed and predicting no change gives 1.03", "least_change_taken_as_resolved": "0.65 eV"}}, "failed": {"barrier for electrons": "an error in a change of 1.63 eV, against a bar of 0.50 and 1.60 for predicting no change"}}, "known_limit": "Against 12 measured cases on GaN and SiC, ten of this method's conduction edges were within about 0.8 eV, as often high as low. MgO's was about 3 eV too low, and that of an oxide of Al and Ti 1.5 eV too high. So a change in the barrier for electrons between insulators was no better than predicting none.", "caveats": ["By our own rule, a cell is partly crystallised if its cations' strongest Bragg peak is over half a perfect crystal's. Glassy ones have 0.15 to 0.4 of it, and some lie between.", "The hybrid's gaps of these glasses can miss those of real films by about 2 eV either way. Silica's is 9.9 eV against a measured 8.9 (Afanas'ev and Stesmans, 2000), and MgO's barriers on GaN are 2.3 eV for holes and 0.1 for electrons, against a measured 1.2 and 2.8 (Supardan and colleagues, 2019)."], "against_photoemission": "This very pair wasn't compared. In the check's Al₂O₃ on 4H-SiC, the insulator's conduction edge over the channel's valence edge is 0.82 eV below one group's measured value, and the barrier for holes is 0.71 eV above one group's measured value. This design may miss by another amount.", "quench_ps": 14.1, "partly_crystallised": false, "strongest_bragg_peak_of_the_cations": 0.244, "barriers_ev": {"electrons": -0.397, "holes": 2.923}, "r2scan_gap_at_one_k_point_ev": 1.798, "largest_force_left_ev_angstrom": 0.056, "structure_from_learned_potential": {"lattice_angstrom": [[9.228, 5.328, 0.0], [-9.228, 5.328, 0.0], [0.0, 0.0, 46.433]], "sites_fractional": [["Si", 0.0071, 0.5102, 0.591], ["Si", 0.1716, 0.8415, 0.5896], ["Si", 0.0043, 0.0131, 0.5906], ["Si", 0.1737, 0.3408, 0.59], ["Si", 0.336, 0.6724, 0.5885], ["Si", 0.3343, 0.1703, 0.5909], ["Si", 0.5008, 0.5068, 0.5896], ["Si", 0.6664, 0.8404, 0.5905], ["Si", 0.501, 0.0064, 0.5899], ["Si", 0.6693, 0.3415, 0.5916], ["Si", 0.8338, 0.6712, 0.5896], ["Si", 0.8353, 0.1721, 0.5914], ["C", 0.1707, 0.6749, 0.5758], ["C", 0.3362, 0.0067, 0.5762], ["C", 0.171, 0.1733, 0.5763], ["C", 0.3363, 0.5063, 0.5757], ["C", 0.5014, 0.8402, 0.5762], ["C", 0.5015, 0.3383, 0.5776], ["C", 0.6677, 0.6727, 0.5765], ["C", 0.8351, 0.0056, 0.577], ["C", 0.669, 0.174, 0.5778], ["C", 0.8359, 0.5046, 0.5771], ["C", 0.0021, 0.8409, 0.5779], ["C", 0.0035, 0.3388, 0.5779], ["Si", 0.1672, 0.668, 0.5357], ["Si", 0.3338, 0.001, 0.5358], ["Si", 0.1673, 0.1676, 0.5359], ["Si", 0.3337, 0.5007, 0.5355], ["Si", 0.5002, 0.8346, 0.5358], ["Si", 0.5002, 0.3339, 0.5364], ["Si", 0.6667, 0.6677, 0.536], ["Si", 0.8337, 0.001, 0.5363], ["Si", 0.6672, 0.1683, 0.5365], ["Si", 0.8335, 0.5002, 0.5363], ["Si", 0.0002, 0.8347, 0.5364], ["Si", 0.0004, 0.334, 0.5366], ["C", 0.1667, 0.5, 0.5225], ["C", 0.3333, 0.8333, 0.5225], ["C", 0.1667, 1.0, 0.5225], ["C", 0.3333, 0.3333, 0.5225], ["C", 0.5, 0.6667, 0.5225], ["C", 0.5, 0.1667, 0.5225], ["C", 0.6667, 0.5, 0.5225], ["C", 0.8333, 0.8333, 0.5225], ["C", 0.6667, 1.0, 0.5225], ["C", 0.8333, 0.3333, 0.5225], ["C", 0.0, 0.6667, 0.5225], ["C", 0.0, 0.1667, 0.5225], ["Si", 0.1667, 0.5, 0.4817], ["Si", 0.3333, 0.8333, 0.4817], ["Si", 0.1667, 1.0, 0.4817], ["Si", 0.3333, 0.3333, 0.4817], ["Si", 0.5, 0.6667, 0.4817], ["Si", 0.5, 0.1667, 0.4817], ["Si", 0.6667, 0.5, 0.4817], ["Si", 0.8333, 0.8333, 0.4817], ["Si", 0.6667, 1.0, 0.4817], ["Si", 0.8333, 0.3333, 0.4817], ["Si", 0.0, 0.6667, 0.4817], ["Si", 0.0, 0.1667, 0.4817], ["C", 0.1667, 0.6667, 0.4682], ["C", 0.3333, 0.0, 0.4682], ["C", 0.1667, 0.1667, 0.4682], ["C", 0.3333, 0.5, 0.4682], ["C", 0.5, 0.8333, 0.4682], ["C", 0.5, 0.3333, 0.4682], ["C", 0.6667, 0.6667, 0.4682], ["C", 0.8333, 0.0, 0.4682], ["C", 0.6667, 0.1667, 0.4682], ["C", 0.8333, 0.5, 0.4682], ["C", 0.0, 0.8333, 0.4682], ["C", 0.0, 0.3333, 0.4682], ["Si", 0.1667, 0.6667, 0.4275], ["Si", 0.3333, 0.0, 0.4275], ["Si", 0.1667, 0.1667, 0.4275], ["Si", 0.3333, 0.5, 0.4275], ["Si", 0.5, 0.8333, 0.4275], ["Si", 0.5, 0.3333, 0.4275], ["Si", 0.6667, 0.6667, 0.4275], ["Si", 0.8333, 0.0, 0.4275], ["Si", 0.6667, 0.1667, 0.4275], ["Si", 0.8333, 0.5, 0.4275], ["Si", 0.0, 0.8333, 0.4275], ["Si", 0.0, 0.3333, 0.4275], ["C", 1.0, 0.5, 0.4141], ["C", 0.1667, 0.8333, 0.4141], ["C", 0.0, 0.0, 0.4141], ["C", 0.1667, 0.3333, 0.4141], ["C", 0.3333, 0.6667, 0.4141], ["C", 0.3333, 0.1667, 0.4141], ["C", 0.5, 0.5, 0.4141], ["C", 0.6667, 0.8333, 0.4141], ["C", 0.5, 1.0, 0.4141], ["C", 0.6667, 0.3333, 0.4141], ["C", 0.8333, 0.6667, 0.4141], ["C", 0.8333, 0.1667, 0.4141], ["Si", 1.0, 0.5, 0.3733], ["Si", 0.1667, 0.8333, 0.3733], ["Si", 0.0, 0.0, 0.3733], ["Si", 0.1667, 0.3333, 0.3733], ["Si", 0.3333, 0.6667, 0.3733], ["Si", 0.3333, 0.1667, 0.3733], ["Si", 0.5, 0.5, 0.3733], ["Si", 0.6667, 0.8333, 0.3733], ["Si", 0.5, 1.0, 0.3733], ["Si", 0.6667, 0.3333, 0.3733], ["Si", 0.8333, 0.6667, 0.3733], ["Si", 0.8333, 0.1667, 0.3733], ["C", 0.1667, 0.6667, 0.3597], ["C", 0.3333, 0.0, 0.3597], ["C", 0.1667, 0.1667, 0.3597], ["C", 0.3333, 0.5, 0.3597], ["C", 0.5, 0.8333, 0.3597], ["C", 0.5, 0.3333, 0.3597], ["C", 0.6667, 0.6667, 0.3597], ["C", 0.8333, 0.0, 0.3597], ["C", 0.6667, 0.1667, 0.3597], ["C", 0.8333, 0.5, 0.3597], ["C", 0.0, 0.8333, 0.3597], ["C", 0.0, 0.3333, 0.3597], ["H", 0.1667, 0.6667, 0.3367], ["H", 0.3333, 0.0, 0.3367], ["H", 0.1667, 0.1667, 0.3367], ["H", 0.3333, 0.5, 0.3367], ["H", 0.5, 0.8333, 0.3367], ["H", 0.5, 0.3333, 0.3367], ["H", 0.6667, 0.6667, 0.3367], ["H", 0.8333, 0.0, 0.3367], ["H", 0.6667, 0.1667, 0.3367], ["H", 0.8333, 0.5, 0.3367], ["H", 0.0, 0.8333, 0.3367], ["H", 0.0, 0.3333, 0.3367], ["Si", 0.0047, 0.5022, 0.9997], ["Si", 0.166, 0.8335, 0.0008], ["Si", 0.9972, 0.9965, 0.0002], ["Si", 0.1649, 0.3336, 0.0009], ["Si", 0.3364, 0.6643, 0.0003], ["Si", 0.3287, 0.1652, 0.9999], ["Si", 0.4986, 0.4987, 0.0008], ["Si", 0.6708, 0.8306, 0.9988], ["Si", 0.4966, 0.993, 0.9971], ["Si", 0.6632, 0.3301, 0.9994], ["Si", 0.8341, 0.6657, 0.0005], ["Si", 0.8326, 0.1657, 0.9977], ["C", 0.1699, 0.6668, 0.0139], ["C", 0.3343, 0.0007, 0.0126], ["C", 0.1635, 0.1641, 0.014], ["C", 0.333, 0.4989, 0.0142], ["C", 0.503, 0.8314, 0.0124], ["C", 0.4974, 0.3309, 0.0132], ["C", 0.667, 0.6644, 0.0138], ["C", 0.8325, 0.9991, 0.0129], ["C", 0.6633, 0.1626, 0.0118], ["C", 0.834, 0.4976, 0.0126], ["C", 0.999, 0.8322, 0.014], ["C", 0.9977, 0.3334, 0.0131], ["Si", 0.1673, 0.6664, 0.0543], ["Si", 0.3342, 0.0005, 0.0537], ["Si", 0.1659, 0.1659, 0.0544], ["Si", 0.3333, 0.5001, 0.0545], ["Si", 0.5009, 0.8334, 0.0536], ["Si", 0.4994, 0.3326, 0.0541], ["Si", 0.6668, 0.6666, 0.0543], ["Si", 0.833, 1.0, 0.0537], ["Si", 0.6658, 0.1655, 0.0532], ["Si", 0.8335, 0.4993, 0.0539], ["Si", 0.9998, 0.8334, 0.0544], ["Si", 0.9991, 0.3332, 0.0539], ["C", 0.1667, 0.5, 0.0677], ["C", 0.3333, 0.8333, 0.0677], ["C", 0.1667, 1.0, 0.0677], ["C", 0.3333, 0.3333, 0.0677], ["C", 0.5, 0.6667, 0.0677], ["C", 0.5, 0.1667, 0.0677], ["C", 0.6667, 0.5, 0.0677], ["C", 0.8333, 0.8333, 0.0677], ["C", 0.6667, 1.0, 0.0677], ["C", 0.8333, 0.3333, 0.0677], ["C", 0.0, 0.6667, 0.0677], ["C", 0.0, 0.1667, 0.0677], ["Si", 0.1667, 0.5, 0.1085], ["Si", 0.3333, 0.8333, 0.1085], ["Si", 0.1667, 1.0, 0.1085], ["Si", 0.3333, 0.3333, 0.1085], ["Si", 0.5, 0.6667, 0.1085], ["Si", 0.5, 0.1667, 0.1085], ["Si", 0.6667, 0.5, 0.1085], ["Si", 0.8333, 0.8333, 0.1085], ["Si", 0.6667, 1.0, 0.1085], ["Si", 0.8333, 0.3333, 0.1085], ["Si", 0.0, 0.6667, 0.1085], ["Si", 0.0, 0.1667, 0.1085], ["C", 0.1667, 0.6667, 0.122], ["C", 0.3333, 0.0, 0.122], ["C", 0.1667, 0.1667, 0.122], ["C", 0.3333, 0.5, 0.122], ["C", 0.5, 0.8333, 0.122], ["C", 0.5, 0.3333, 0.122], ["C", 0.6667, 0.6667, 0.122], ["C", 0.8333, 0.0, 0.122], ["C", 0.6667, 0.1667, 0.122], ["C", 0.8333, 0.5, 0.122], ["C", 0.0, 0.8333, 0.122], ["C", 0.0, 0.3333, 0.122], ["Si", 0.1667, 0.6667, 0.1627], ["Si", 0.3333, 0.0, 0.1627], ["Si", 0.1667, 0.1667, 0.1627], ["Si", 0.3333, 0.5, 0.1627], ["Si", 0.5, 0.8333, 0.1627], ["Si", 0.5, 0.3333, 0.1627], ["Si", 0.6667, 0.6667, 0.1627], ["Si", 0.8333, 0.0, 0.1627], ["Si", 0.6667, 0.1667, 0.1627], ["Si", 0.8333, 0.5, 0.1627], ["Si", 0.0, 0.8333, 0.1627], ["Si", 0.0, 0.3333, 0.1627], ["C", 1.0, 0.5, 0.1761], ["C", 0.1667, 0.8333, 0.1761], ["C", 0.0, 0.0, 0.1761], ["C", 0.1667, 0.3333, 0.1761], ["C", 0.3333, 0.6667, 0.1761], ["C", 0.3333, 0.1667, 0.1761], ["C", 0.5, 0.5, 0.1761], ["C", 0.6667, 0.8333, 0.1761], ["C", 0.5, 1.0, 0.1761], ["C", 0.6667, 0.3333, 0.1761], ["C", 0.8333, 0.6667, 0.1761], ["C", 0.8333, 0.1667, 0.1761], ["Si", 1.0, 0.5, 0.2169], ["Si", 0.1667, 0.8333, 0.2169], ["Si", 0.0, 0.0, 0.2169], ["Si", 0.1667, 0.3333, 0.2169], ["Si", 0.3333, 0.6667, 0.2169], ["Si", 0.3333, 0.1667, 0.2169], ["Si", 0.5, 0.5, 0.2169], ["Si", 0.6667, 0.8333, 0.2169], ["Si", 0.5, 1.0, 0.2169], ["Si", 0.6667, 0.3333, 0.2169], ["Si", 0.8333, 0.6667, 0.2169], ["Si", 0.8333, 0.1667, 0.2169], ["C", 0.1667, 0.6667, 0.2305], ["C", 0.3333, 0.0, 0.2305], ["C", 0.1667, 0.1667, 0.2305], ["C", 0.3333, 0.5, 0.2305], ["C", 0.5, 0.8333, 0.2305], ["C", 0.5, 0.3333, 0.2305], ["C", 0.6667, 0.6667, 0.2305], ["C", 0.8333, 0.0, 0.2305], ["C", 0.6667, 0.1667, 0.2305], ["C", 0.8333, 0.5, 0.2305], ["C", 0.0, 0.8333, 0.2305], ["C", 0.0, 0.3333, 0.2305], ["H", 0.1667, 0.6667, 0.2535], ["H", 0.3333, 0.0, 0.2535], ["H", 0.1667, 0.1667, 0.2535], ["H", 0.3333, 0.5, 0.2535], ["H", 0.5, 0.8333, 0.2535], ["H", 0.5, 0.3333, 0.2535], ["H", 0.6667, 0.6667, 0.2535], ["H", 0.8333, 0.0, 0.2535], ["H", 0.6667, 0.1667, 0.2535], ["H", 0.8333, 0.5, 0.2535], ["H", 0.0, 0.8333, 0.2535], ["H", 0.0, 0.3333, 0.2535], ["Zn", 0.9457, 0.1558, 0.7896], ["O", 0.1811, 0.8492, 0.6254], ["O", 0.0487, 0.6654, 0.8751], ["O", 0.6831, 0.8187, 0.9634], ["Al", 0.315, 0.3843, 0.709], ["Al", 0.4921, 0.6235, 0.9385], ["Al", 0.2842, 0.2484, 0.7683], ["O", 0.5038, 0.5124, 0.6255], ["O", 0.6126, 0.7084, 0.8178], ["Al", 0.1737, 0.6779, 0.6466], ["O", 0.1941, 0.539, 0.6686], ["O", 0.4485, 0.3906, 0.7776], ["O", 0.6629, 0.5598, 0.6775], ["O", 0.6827, 0.0036, 0.6692], ["O", 0.2032, 0.9994, 0.8854], ["Zn", 0.0183, 0.1825, 0.7315], ["O", 0.5991, 0.1639, 0.741], ["Al", 0.1772, 0.7295, 0.8092], ["Al", 0.8571, 0.0418, 0.6526], ["Al", 0.8532, 0.6548, 0.7522], ["O", 0.7471, 0.2667, 0.8599], ["O", 0.9237, 0.4244, 0.6964], ["O", 0.2927, 0.8372, 0.7808], ["O", 0.812, 0.4382, 0.9076], ["O", 0.0586, 0.5474, 0.7955], ["O", 0.3857, 0.6129, 0.7727], ["O", 0.4483, 0.1734, 0.845], ["O", 0.0024, 0.9981, 0.9641], ["O", 0.6661, 0.3555, 0.6278], ["Al", 0.3483, 0.1736, 0.8751], ["O", 0.6617, 0.6388, 0.9223], ["O", 0.2065, 0.3503, 0.6248], ["O", 0.8266, 0.1364, 0.7231], ["O", 0.6788, 0.6057, 0.8665], ["Zn", 0.0222, 0.9978, 0.8994], ["O", 0.8263, 0.1642, 0.6266], ["O", 0.4895, 0.1224, 0.6785], ["O", 0.2324, 0.0844, 0.785], ["O", 0.0234, 0.5277, 0.9634], ["Zn", 0.5122, 0.463, 0.8885], ["Al", 0.067, 0.929, 0.7942], ["O", 0.9308, 0.9749, 0.7972], ["O", 0.1226, 0.1893, 0.9152], ["O", 0.4704, 0.5372, 0.7225], ["O", 0.0316, 0.5369, 0.6249], ["Al", 0.4746, 0.0511, 0.7138], ["O", 0.2051, 0.0553, 0.6724], ["O", 0.4827, 0.9688, 0.9624], ["O", 0.3723, 0.4785, 0.9147], ["O", 0.5059, 0.768, 0.9156], ["Zn", 0.3548, 0.0348, 0.8098], ["O", 0.0248, 0.7967, 0.7657], ["Zn", 0.9849, 0.8166, 0.649], ["O", 0.3443, 0.8389, 0.6639], ["Al", 0.9962, 0.615, 0.7021], ["O", 0.1622, 0.3261, 0.9663], ["O", 0.4829, 0.2698, 0.9034], ["O", 0.4908, 0.4984, 0.9656], ["O", 0.4783, 0.6824, 0.671], ["O", 0.8391, 0.4839, 0.755], ["Al", 0.6295, 0.2479, 0.8321], ["O", 0.7033, 0.6642, 0.7647], ["Zn", 0.1809, 0.4898, 0.7697], ["Zn", 0.8412, 0.6148, 0.8882], ["O", 0.3317, 0.6589, 0.964], ["Zn", 0.7554, 0.0404, 0.933], ["Al", 0.6771, 0.9559, 0.7262], ["Al", 0.2182, 0.354, 0.8957], ["O", 0.1524, 0.6769, 0.7255], ["Al", 0.5898, 0.6509, 0.6947], ["O", 0.1303, 0.28, 0.7708], ["O", 0.3174, 0.3643, 0.6717], ["O", 0.3376, 0.6657, 0.6241], ["Al", 0.8684, 0.4343, 0.7896], ["Zn", 0.4291, 0.6845, 0.8117], ["O", 0.4951, 0.8973, 0.7171], ["Zn", 0.6609, 0.1685, 0.6516], ["Zn", 0.2, 0.6176, 0.8676], ["O", 0.1652, 0.8234, 0.9662], ["O", 0.3114, 0.174, 0.9639], ["O", 0.8966, 0.6998, 0.7154], ["Zn", 0.7947, 0.3084, 0.7271], ["O", 0.8242, 0.928, 0.9116], ["O", 0.3214, 0.1544, 0.6264], ["O", 0.8359, 0.2535, 0.7841], ["Al", 0.1967, 0.8229, 0.7497], ["Al", 0.1322, 0.8188, 0.8979], ["O", 0.6041, 0.0499, 0.91], ["O", 0.2952, 0.7095, 0.8335], ["Al", 0.3411, 0.0146, 0.6517], ["Al", 0.3409, 0.5174, 0.6482], ["Al", 0.8847, 0.8561, 0.7046], ["O", 0.1256, 0.8545, 0.8211], ["O", 0.0196, 0.2032, 0.669], ["Al", 0.4613, 0.8996, 0.9268], ["O", 0.1503, 0.3806, 0.7168], ["Al", 0.2021, 0.0634, 0.7102], ["Al", 0.6618, 0.5149, 0.6425], ["O", 0.5646, 0.1127, 0.8044], ["O", 0.0148, 0.0432, 0.6259], ["Zn", 0.3248, 0.7272, 0.7], ["O", 0.2928, 0.2324, 0.7286], ["Zn", 0.6631, 0.5625, 0.8246], ["O", 0.8802, 0.8949, 0.6688], ["O", 0.657, 0.3403, 0.964], ["Al", 0.1817, 0.1955, 0.6499], ["O", 0.8372, 0.1693, 0.9633], ["O", 0.0254, 0.0044, 0.7225], ["O", 0.0546, 0.7063, 0.6701], ["Al", 0.1463, 0.1703, 0.9517], ["Al", 0.1883, 0.6876, 0.9512], ["Zn", 0.9231, 0.3958, 0.8792], ["O", 0.6556, 0.8514, 0.6251], ["Al", 0.0552, 0.3746, 0.6844], ["Al", 0.5252, 0.855, 0.6511], ["O", 0.8194, 0.662, 0.625], ["Al", 0.8199, 0.79, 0.9399], ["O", 0.8411, 0.6702, 0.9652], ["O", 0.3046, 0.3095, 0.8685], ["Zn", 0.8355, 0.495, 0.9469], ["Zn", 0.7292, 0.8382, 0.7879], ["Zn", 0.4875, 0.3281, 0.9442], ["O", 0.6737, 0.959, 0.7658], ["Zn", 0.6483, 0.2367, 0.8988], ["Al", 0.6538, 0.111, 0.7736], ["O", 0.733, 0.4272, 0.8142], ["O", 0.4931, 0.0081, 0.6258], ["O", 0.2875, 0.9743, 0.7254], ["O", 0.2623, 0.7898, 0.9176], ["O", 0.9675, 0.7929, 0.9144], ["O", 0.1136, 0.4279, 0.883], ["Al", 0.5091, 0.5558, 0.7612], ["O", 0.7078, 0.8132, 0.7149], ["Zn", 0.6583, 0.7651, 0.8907]]}, "structure_after_r2scan": {"lattice_angstrom": [[9.228, 5.328, 0.0], [-9.228, 5.328, 0.0], [0.0, 0.0, 46.433]], "sites_fractional": [["Si", 0.005, 0.5056, 0.5907], ["Si", 0.1698, 0.8369, 0.5896], ["Si", 0.0017, 0.0078, 0.5904], ["Si", 0.1708, 0.3359, 0.5898], ["Si", 0.3344, 0.6678, 0.5885], ["Si", 0.332, 0.1661, 0.5908], ["Si", 0.4988, 0.5023, 0.5895], ["Si", 0.6649, 0.8359, 0.5904], ["Si", 0.4987, 0.0019, 0.5899], ["Si", 0.6674, 0.3369, 0.5915], ["Si", 0.8313, 0.6663, 0.5897], ["Si", 0.833, 0.1675, 0.5917], ["C", 0.1694, 0.6711, 0.5759], ["C", 0.3343, 0.0028, 0.5763], ["C", 0.1686, 0.169, 0.5763], ["C", 0.3343, 0.502, 0.5758], ["C", 0.4998, 0.8362, 0.5763], ["C", 0.4996, 0.3344, 0.5775], ["C", 0.666, 0.6689, 0.5766], ["C", 0.8332, 0.0017, 0.577], ["C", 0.6672, 0.1698, 0.578], ["C", 0.8345, 0.5008, 0.577], ["C", 0.0003, 0.8365, 0.5781], ["C", 0.0011, 0.3346, 0.578], ["Si", 0.1672, 0.6675, 0.5357], ["Si", 0.3335, 0.0004, 0.5358], ["Si", 0.167, 0.167, 0.5359], ["Si", 0.3335, 0.5001, 0.5355], ["Si", 0.4999, 0.8339, 0.5358], ["Si", 0.4998, 0.3332, 0.5364], ["Si", 0.6664, 0.667, 0.536], ["Si", 0.8333, 0.0003, 0.5363], ["Si", 0.667, 0.1676, 0.5365], ["Si", 0.8333, 0.4995, 0.5363], ["Si", 0.9998, 0.8338, 0.5364], ["Si", 0.9999, 0.3331, 0.5366], ["C", 0.1667, 0.5, 0.5225], ["C", 0.3333, 0.8333, 0.5225], ["C", 0.1667, 1.0, 0.5225], ["C", 0.3333, 0.3333, 0.5225], ["C", 0.5, 0.6667, 0.5225], ["C", 0.5, 0.1667, 0.5225], ["C", 0.6667, 0.5, 0.5225], ["C", 0.8333, 0.8333, 0.5225], ["C", 0.6667, 1.0, 0.5225], ["C", 0.8333, 0.3333, 0.5225], ["C", 0.0, 0.6667, 0.5225], ["C", 0.0, 0.1667, 0.5225], ["Si", 0.1667, 0.5, 0.4817], ["Si", 0.3333, 0.8333, 0.4817], ["Si", 0.1667, 1.0, 0.4817], ["Si", 0.3333, 0.3333, 0.4817], ["Si", 0.5, 0.6667, 0.4817], ["Si", 0.5, 0.1667, 0.4817], ["Si", 0.6667, 0.5, 0.4817], ["Si", 0.8333, 0.8333, 0.4817], ["Si", 0.6667, 1.0, 0.4817], ["Si", 0.8333, 0.3333, 0.4817], ["Si", 0.0, 0.6667, 0.4817], ["Si", 0.0, 0.1667, 0.4817], ["C", 0.1667, 0.6667, 0.4682], ["C", 0.3333, 0.0, 0.4682], ["C", 0.1667, 0.1667, 0.4682], ["C", 0.3333, 0.5, 0.4682], ["C", 0.5, 0.8333, 0.4682], ["C", 0.5, 0.3333, 0.4682], ["C", 0.6667, 0.6667, 0.4682], ["C", 0.8333, 0.0, 0.4682], ["C", 0.6667, 0.1667, 0.4682], ["C", 0.8333, 0.5, 0.4682], ["C", 0.0, 0.8333, 0.4682], ["C", 0.0, 0.3333, 0.4682], ["Si", 0.1667, 0.6667, 0.4275], ["Si", 0.3333, 0.0, 0.4275], ["Si", 0.1667, 0.1667, 0.4275], ["Si", 0.3333, 0.5, 0.4275], ["Si", 0.5, 0.8333, 0.4275], ["Si", 0.5, 0.3333, 0.4275], ["Si", 0.6667, 0.6667, 0.4275], ["Si", 0.8333, 0.0, 0.4275], ["Si", 0.6667, 0.1667, 0.4275], ["Si", 0.8333, 0.5, 0.4275], ["Si", 0.0, 0.8333, 0.4275], ["Si", 0.0, 0.3333, 0.4275], ["C", 1.0, 0.5, 0.4141], ["C", 0.1667, 0.8333, 0.4141], ["C", 0.0, 0.0, 0.4141], ["C", 0.1667, 0.3333, 0.4141], ["C", 0.3333, 0.6667, 0.4141], ["C", 0.3333, 0.1667, 0.4141], ["C", 0.5, 0.5, 0.4141], ["C", 0.6667, 0.8333, 0.4141], ["C", 0.5, 1.0, 0.4141], ["C", 0.6667, 0.3333, 0.4141], ["C", 0.8333, 0.6667, 0.4141], ["C", 0.8333, 0.1667, 0.4141], ["Si", 1.0, 0.5, 0.3733], ["Si", 0.1667, 0.8333, 0.3733], ["Si", 0.0, 0.0, 0.3733], ["Si", 0.1667, 0.3333, 0.3733], ["Si", 0.3333, 0.6667, 0.3733], ["Si", 0.3333, 0.1667, 0.3733], ["Si", 0.5, 0.5, 0.3733], ["Si", 0.6667, 0.8333, 0.3733], ["Si", 0.5, 1.0, 0.3733], ["Si", 0.6667, 0.3333, 0.3733], ["Si", 0.8333, 0.6667, 0.3733], ["Si", 0.8333, 0.1667, 0.3733], ["C", 0.1667, 0.6667, 0.3597], ["C", 0.3333, 0.0, 0.3597], ["C", 0.1667, 0.1667, 0.3597], ["C", 0.3333, 0.5, 0.3597], ["C", 0.5, 0.8333, 0.3597], ["C", 0.5, 0.3333, 0.3597], ["C", 0.6667, 0.6667, 0.3597], ["C", 0.8333, 0.0, 0.3597], ["C", 0.6667, 0.1667, 0.3597], ["C", 0.8333, 0.5, 0.3597], ["C", 0.0, 0.8333, 0.3597], ["C", 0.0, 0.3333, 0.3597], ["H", 0.1667, 0.6667, 0.3367], ["H", 0.3333, 0.0, 0.3367], ["H", 0.1667, 0.1667, 0.3367], ["H", 0.3333, 0.5, 0.3367], ["H", 0.5, 0.8333, 0.3367], ["H", 0.5, 0.3333, 0.3367], ["H", 0.6667, 0.6667, 0.3367], ["H", 0.8333, 0.0, 0.3367], ["H", 0.6667, 0.1667, 0.3367], ["H", 0.8333, 0.5, 0.3367], ["H", 0.0, 0.8333, 0.3367], ["H", 0.0, 0.3333, 0.3367], ["Si", 0.0033, 0.5001, 0.0001], ["Si", 0.1648, 0.8322, 0.0009], ["Si", 0.9968, 0.9955, 0.0005], ["Si", 0.1642, 0.3321, 0.001], ["Si", 0.3358, 0.6626, 0.0007], ["Si", 0.3281, 0.1635, 0.0004], ["Si", 0.4971, 0.4971, 0.0009], ["Si", 0.671, 0.83, 0.9991], ["Si", 0.4956, 0.9914, 0.9975], ["Si", 0.6625, 0.3284, 0.9997], ["Si", 0.8328, 0.6636, 0.0006], ["Si", 0.832, 0.1644, 0.998], ["C", 0.1691, 0.6656, 0.0139], ["C", 0.3334, 0.9991, 0.0128], ["C", 0.1632, 0.1633, 0.0142], ["C", 0.332, 0.4974, 0.0143], ["C", 0.5025, 0.83, 0.0125], ["C", 0.497, 0.3298, 0.0133], ["C", 0.666, 0.663, 0.0137], ["C", 0.8323, 0.9983, 0.0131], ["C", 0.6627, 0.1613, 0.0119], ["C", 0.8331, 0.4961, 0.0127], ["C", 0.9979, 0.8306, 0.014], ["C", 0.9974, 0.3321, 0.0132], ["Si", 0.1673, 0.6662, 0.0544], ["Si", 0.3339, 0.0003, 0.0538], ["Si", 0.1658, 0.1657, 0.0544], ["Si", 0.333, 0.4998, 0.0546], ["Si", 0.5009, 0.833, 0.0537], ["Si", 0.4993, 0.3324, 0.0541], ["Si", 0.6666, 0.6664, 0.0542], ["Si", 0.8329, 0.9998, 0.0538], ["Si", 0.6656, 0.1652, 0.0533], ["Si", 0.8334, 0.499, 0.0539], ["Si", 0.9994, 0.8331, 0.0544], ["Si", 0.999, 0.333, 0.0539], ["C", 0.1667, 0.5, 0.0677], ["C", 0.3333, 0.8333, 0.0677], ["C", 0.1667, 1.0, 0.0677], ["C", 0.3333, 0.3333, 0.0677], ["C", 0.5, 0.6667, 0.0677], ["C", 0.5, 0.1667, 0.0677], ["C", 0.6667, 0.5, 0.0677], ["C", 0.8333, 0.8333, 0.0677], ["C", 0.6667, 1.0, 0.0677], ["C", 0.8333, 0.3333, 0.0677], ["C", 0.0, 0.6667, 0.0677], ["C", 0.0, 0.1667, 0.0677], ["Si", 0.1667, 0.5, 0.1085], ["Si", 0.3333, 0.8333, 0.1085], ["Si", 0.1667, 1.0, 0.1085], ["Si", 0.3333, 0.3333, 0.1085], ["Si", 0.5, 0.6667, 0.1085], ["Si", 0.5, 0.1667, 0.1085], ["Si", 0.6667, 0.5, 0.1085], ["Si", 0.8333, 0.8333, 0.1085], ["Si", 0.6667, 1.0, 0.1085], ["Si", 0.8333, 0.3333, 0.1085], ["Si", 0.0, 0.6667, 0.1085], ["Si", 0.0, 0.1667, 0.1085], ["C", 0.1667, 0.6667, 0.122], ["C", 0.3333, 0.0, 0.122], ["C", 0.1667, 0.1667, 0.122], ["C", 0.3333, 0.5, 0.122], ["C", 0.5, 0.8333, 0.122], ["C", 0.5, 0.3333, 0.122], ["C", 0.6667, 0.6667, 0.122], ["C", 0.8333, 0.0, 0.122], ["C", 0.6667, 0.1667, 0.122], ["C", 0.8333, 0.5, 0.122], ["C", 0.0, 0.8333, 0.122], ["C", 0.0, 0.3333, 0.122], ["Si", 0.1667, 0.6667, 0.1627], ["Si", 0.3333, 0.0, 0.1627], ["Si", 0.1667, 0.1667, 0.1627], ["Si", 0.3333, 0.5, 0.1627], ["Si", 0.5, 0.8333, 0.1627], ["Si", 0.5, 0.3333, 0.1627], ["Si", 0.6667, 0.6667, 0.1627], ["Si", 0.8333, 0.0, 0.1627], ["Si", 0.6667, 0.1667, 0.1627], ["Si", 0.8333, 0.5, 0.1627], ["Si", 0.0, 0.8333, 0.1627], ["Si", 0.0, 0.3333, 0.1627], ["C", 1.0, 0.5, 0.1761], ["C", 0.1667, 0.8333, 0.1761], ["C", 0.0, 0.0, 0.1761], ["C", 0.1667, 0.3333, 0.1761], ["C", 0.3333, 0.6667, 0.1761], ["C", 0.3333, 0.1667, 0.1761], ["C", 0.5, 0.5, 0.1761], ["C", 0.6667, 0.8333, 0.1761], ["C", 0.5, 1.0, 0.1761], ["C", 0.6667, 0.3333, 0.1761], ["C", 0.8333, 0.6667, 0.1761], ["C", 0.8333, 0.1667, 0.1761], ["Si", 1.0, 0.5, 0.2169], ["Si", 0.1667, 0.8333, 0.2169], ["Si", 0.0, 0.0, 0.2169], ["Si", 0.1667, 0.3333, 0.2169], ["Si", 0.3333, 0.6667, 0.2169], ["Si", 0.3333, 0.1667, 0.2169], ["Si", 0.5, 0.5, 0.2169], ["Si", 0.6667, 0.8333, 0.2169], ["Si", 0.5, 1.0, 0.2169], ["Si", 0.6667, 0.3333, 0.2169], ["Si", 0.8333, 0.6667, 0.2169], ["Si", 0.8333, 0.1667, 0.2169], ["C", 0.1667, 0.6667, 0.2305], ["C", 0.3333, 0.0, 0.2305], ["C", 0.1667, 0.1667, 0.2305], ["C", 0.3333, 0.5, 0.2305], ["C", 0.5, 0.8333, 0.2305], ["C", 0.5, 0.3333, 0.2305], ["C", 0.6667, 0.6667, 0.2305], ["C", 0.8333, 0.0, 0.2305], ["C", 0.6667, 0.1667, 0.2305], ["C", 0.8333, 0.5, 0.2305], ["C", 0.0, 0.8333, 0.2305], ["C", 0.0, 0.3333, 0.2305], ["H", 0.1667, 0.6667, 0.2535], ["H", 0.3333, 0.0, 0.2535], ["H", 0.1667, 0.1667, 0.2535], ["H", 0.3333, 0.5, 0.2535], ["H", 0.5, 0.8333, 0.2535], ["H", 0.5, 0.3333, 0.2535], ["H", 0.6667, 0.6667, 0.2535], ["H", 0.8333, 0.0, 0.2535], ["H", 0.6667, 0.1667, 0.2535], ["H", 0.8333, 0.5, 0.2535], ["H", 0.0, 0.8333, 0.2535], ["H", 0.0, 0.3333, 0.2535], ["Zn", 0.93, 0.1226, 0.7875], ["O", 0.1799, 0.8414, 0.6256], ["O", 0.0479, 0.6589, 0.8751], ["O", 0.687, 0.8211, 0.9635], ["Al", 0.3069, 0.3629, 0.7083], ["Al", 0.4781, 0.6103, 0.9382], ["Al", 0.2717, 0.2205, 0.7674], ["O", 0.4999, 0.5051, 0.6256], ["O", 0.6025, 0.6774, 0.8173], ["Al", 0.1711, 0.6673, 0.6463], ["O", 0.189, 0.5249, 0.6684], ["O", 0.437, 0.3601, 0.7768], ["O", 0.6569, 0.5438, 0.6774], ["O", 0.6766, 0.9885, 0.6695], ["O", 0.1981, 0.9896, 0.8858], ["Zn", 0.0123, 0.1585, 0.7287], ["O", 0.5903, 0.1378, 0.7412], ["Al", 0.1739, 0.7045, 0.8075], ["Al", 0.8499, 0.0252, 0.6521], ["Al", 0.8439, 0.6259, 0.7517], ["O", 0.7354, 0.2417, 0.8606], ["O", 0.9146, 0.4019, 0.6957], ["O", 0.2858, 0.8047, 0.7788], ["O", 0.8087, 0.4246, 0.9075], ["O", 0.0505, 0.5197, 0.7952], ["O", 0.3751, 0.5807, 0.7729], ["O", 0.4401, 0.1553, 0.8459], ["O", 0.004, 0.9985, 0.9646], ["O", 0.6623, 0.3477, 0.6276], ["Al", 0.3428, 0.1633, 0.8756], ["O", 0.651, 0.6276, 0.9224], ["O", 0.2017, 0.3411, 0.6248], ["O", 0.8186, 0.1122, 0.7241], ["O", 0.6784, 0.5908, 0.8666], ["Zn", 0.0178, 0.9875, 0.9007], ["O", 0.8217, 0.154, 0.6269], ["O", 0.4834, 0.1066, 0.6788], ["O", 0.2221, 0.0576, 0.7843], ["O", 0.0213, 0.5244, 0.9637], ["Zn", 0.5122, 0.4554, 0.8893], ["Al", 0.0583, 0.9016, 0.7934], ["O", 0.9202, 0.945, 0.7971], ["O", 0.1222, 0.1808, 0.9154], ["O", 0.462, 0.514, 0.7224], ["O", 0.0298, 0.5295, 0.6247], ["Al", 0.4664, 0.0279, 0.7134], ["O", 0.1984, 0.0377, 0.6717], ["O", 0.4798, 0.964, 0.9629], ["O", 0.3648, 0.4696, 0.9136], ["O", 0.4997, 0.7591, 0.9162], ["Zn", 0.3414, 0.015, 0.8118], ["O", 0.0156, 0.7667, 0.7656], ["Zn", 0.9847, 0.8073, 0.6484], ["O", 0.3402, 0.8254, 0.664], ["Al", 0.9878, 0.5931, 0.7008], ["O", 0.1627, 0.3242, 0.9664], ["O", 0.477, 0.2607, 0.904], ["O", 0.4863, 0.4942, 0.9657], ["O", 0.4718, 0.6665, 0.6712], ["O", 0.8299, 0.4551, 0.755], ["Al", 0.6193, 0.2228, 0.8325], ["O", 0.6938, 0.6341, 0.7645], ["Zn", 0.1708, 0.4605, 0.7694], ["Zn", 0.8424, 0.6018, 0.8873], ["O", 0.3296, 0.6545, 0.9641], ["Zn", 0.7491, 0.025, 0.9357], ["Al", 0.6684, 0.9324, 0.7267], ["Al", 0.2128, 0.3415, 0.8949], ["O", 0.1423, 0.652, 0.7244], ["Al", 0.5804, 0.6305, 0.6948], ["O", 0.1174, 0.2512, 0.7701], ["O", 0.3117, 0.3492, 0.6711], ["O", 0.3363, 0.6588, 0.6243], ["Al", 0.8595, 0.4065, 0.7898], ["Zn", 0.4191, 0.654, 0.8116], ["O", 0.4869, 0.8742, 0.7174], ["Zn", 0.6564, 0.1545, 0.6517], ["Zn", 0.1845, 0.5972, 0.8667], ["O", 0.163, 0.8203, 0.9664], ["O", 0.3107, 0.1707, 0.9643], ["O", 0.8867, 0.6738, 0.7152], ["Zn", 0.7862, 0.2833, 0.7267], ["O", 0.8193, 0.9175, 0.9119], ["O", 0.3162, 0.1465, 0.6263], ["O", 0.8219, 0.2239, 0.7853], ["Al", 0.1884, 0.7963, 0.7487], ["Al", 0.1283, 0.8099, 0.8983], ["O", 0.6027, 0.0399, 0.9111], ["O", 0.2866, 0.6824, 0.8329], ["Al", 0.3373, 0.0024, 0.651], ["Al", 0.3363, 0.5039, 0.6476], ["Al", 0.8752, 0.8304, 0.704], ["O", 0.1279, 0.8342, 0.82], ["O", 0.0139, 0.1861, 0.6693], ["Al", 0.4568, 0.892, 0.9276], ["O", 0.1432, 0.3614, 0.7164], ["Al", 0.1936, 0.039, 0.7094], ["Al", 0.6581, 0.5053, 0.6421], ["O", 0.5494, 0.0857, 0.805], ["O", 0.01, 0.0332, 0.6259], ["Zn", 0.3179, 0.7053, 0.6993], ["O", 0.2805, 0.2085, 0.7276], ["Zn", 0.6585, 0.538, 0.8253], ["O", 0.8733, 0.8781, 0.6687], ["O", 0.6561, 0.3371, 0.9642], ["Al", 0.1772, 0.1816, 0.6491], ["O", 0.8359, 0.1675, 0.9635], ["O", 0.017, 0.977, 0.7222], ["O", 0.0492, 0.6917, 0.6698], ["Al", 0.1466, 0.1681, 0.9521], ["Al", 0.1855, 0.6838, 0.952], ["Zn", 0.9098, 0.3648, 0.8801], ["O", 0.6548, 0.8444, 0.6253], ["Al", 0.0502, 0.3584, 0.6836], ["Al", 0.5197, 0.8401, 0.651], ["O", 0.8151, 0.6536, 0.625], ["Al", 0.811, 0.7772, 0.9397], ["O", 0.8361, 0.6633, 0.9651], ["O", 0.3004, 0.2985, 0.8678], ["Zn", 0.8344, 0.4874, 0.9467], ["Zn", 0.7185, 0.8083, 0.7875], ["Zn", 0.4863, 0.3225, 0.945], ["O", 0.6648, 0.9343, 0.7664], ["Zn", 0.6398, 0.2233, 0.8999], ["Al", 0.6395, 0.0837, 0.7742], ["O", 0.7253, 0.4022, 0.8146], ["O", 0.4881, 0.9999, 0.6258], ["O", 0.2788, 0.951, 0.7251], ["O", 0.2584, 0.7831, 0.9184], ["O", 0.9606, 0.7793, 0.9143], ["O", 0.1022, 0.4084, 0.8822], ["Al", 0.4999, 0.5263, 0.7609], ["O", 0.7003, 0.7908, 0.7151], ["Zn", 0.6525, 0.7579, 0.8915]]}, "definitions": "The barrier for holes is the channel's valence edge less the insulator's, and that for electrons is the insulator's conduction edge less the channel's. By our own rule, the glass's valence edge passes over one filled level for every 20 anions, which in oxides usually puts it 0.2 to 0.7 eV under the highest, and with nitrogen can put it further. Its conduction edge passes over up to as many empty levels that are spread over fewer than ten atoms.", "run_times": ["r²SCAN and HSE06 on the channel's crystal (8 atoms): 8 s on 16 vCPUs (Intel Xeon).", "melt, quench and vibrations of the glass with PET-MAD, 6 runs (131 atoms): 1,614 to 3,721 s each on 4 vCPUs (AMD EPYC, Intel Xeon).", "r²SCAN relaxation of the glass in the DFT code, 6 runs (131 atoms): 210 to 598 s each on 16 vCPUs (AMD EPYC, Intel Xeon).", "levels of the glass in the DFT code, once with HSE06 and twice with dielectric-dependent PBE0, 6 runs (131 atoms): 362 to 764 s each on 16 vCPUs (AMD EPYC, Intel Xeon).", "melt and quench of the insulator on the channel with PET-MAD, 10 runs (302 atoms): 1,269 to 4,414 s each on 16 vCPUs (AMD EPYC).", "r²SCAN relaxation of the stack in the DFT code, 10 runs (398 atoms): 217 to 685 s each on 16 vCPUs (Intel Xeon)."]}